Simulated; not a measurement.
{"material": "amorphous Al₇₁P₂₉ oxide", "nominal_atomic_percent": {"Al": 25.45, "O": 64.16, "P": 10.39}, "how_its_cells_were_made": "The learned potential PET-MAD-S 1.6 cooled 6 melts of about 100 atoms (starting temperature 3700 to 4400 K) at 82 to 96 K/ps, with its pressure corrected to DFT's, to 45% of their starting temperature, and then to 300 K in a few ps. VASP, in r²SCAN+rVV10 without spin, then relaxed each glass's atoms and volume at 0 K. Springs kept the hot anions from pairing. So fast a quench leaves more disorder than a real glass has, and the composition may really crystallise or unmix.", "cell": "Number 4 of 6. One cell's values scatter about the glass's.", "atoms_in_the_cell": {"Al": 25, "O": 65, "P": 11}, "structure": {"method": "A learned potential's quench, last relaxed in r²SCAN+rVV10 by our DFT code.", "cubic_cell_side_angstrom": 10.603, "positions_angstrom": {"Al": [[8.98, 0.68, 10.53], [4.24, 6.83, 7.24], [2.8, 1.9, 9.87], [3.35, 8.69, 3.15], [9.2, 5.61, 5.85], [4.65, 3.4, 7.95], [0.63, 10.17, 9.54], [6.93, 6.84, 8.03], [9.09, 0.24, 4.95], [1.71, 7.61, 1.02], [4.84, 0.0, 1.02], [1.73, 0.18, 1.54], [2.71, 2.93, 3.2], [4.84, 8.02, 0.7], [5.4, 9.13, 8.56], [3.48, 5.91, 9.62], [8.37, 9.89, 7.77], [3.7, 10.01, 6.08], [7.3, 6.08, 0.4], [9.26, 5.98, 8.92], [1.67, 0.49, 4.57], [7.98, 3.41, 1.31], [1.84, 1.57, 7.5], [10.3, 8.51, 5.39], [8.72, 6.34, 3.12]], "O": [[7.23, 0.77, 9.85], [7.66, 4.96, 5.14], [1.8, 5.34, 9.97], [1.98, 9.03, 2.05], [7.17, 8.67, 8.15], [8.78, 7.18, 10.46], [1.01, 8.0, 6.45], [8.96, 2.35, 0.38], [7.68, 0.22, 3.87], [3.65, 6.96, 3.33], [3.22, 0.67, 0.63], [10.22, 4.22, 5.9], [3.24, 7.39, 0.16], [0.26, 2.25, 7.27], [1.33, 6.26, 2.08], [0.33, 0.3, 0.52], [7.92, 2.43, 2.78], [6.08, 6.57, 6.32], [5.16, 9.44, 10.31], [2.24, 0.4, 6.31], [6.03, 0.87, 2.06], [4.32, 8.75, 7.08], [4.28, 5.09, 8.17], [1.35, 2.94, 10.26], [0.24, 8.31, 0.29], [1.92, 1.17, 2.94], [9.25, 1.92, 5.39], [3.13, 2.54, 8.11], [6.27, 3.64, 0.85], [10.05, 5.08, 3.22], [3.61, 2.03, 4.45], [6.15, 7.07, 1.06], [0.11, 6.94, 8.53], [7.55, 0.81, 7.4], [8.66, 9.6, 0.72], [7.12, 6.98, 3.92], [9.59, 10.37, 8.96], [2.59, 6.86, 8.07], [5.29, 0.35, 8.35], [9.03, 9.52, 6.17], [6.09, 2.17, 4.24], [8.58, 6.35, 7.3], [0.1, 10.09, 4.49], [4.6, 9.19, 2.08], [7.46, 5.63, 9.3], [10.49, 4.73, 0.79], [5.01, 3.1, 6.2], [1.79, 0.74, 9.0], [1.54, 8.94, 8.71], [9.31, 7.74, 2.22], [9.62, 6.99, 4.79], [5.29, 5.32, 4.31], [2.98, 9.65, 4.51], [10.2, 4.46, 9.07], [4.3, 5.08, 0.4], [8.07, 5.2, 1.72], [2.96, 4.6, 4.05], [4.33, 2.76, 10.21], [3.48, 6.39, 5.7], [5.24, 7.25, 8.74], [5.03, 0.54, 5.76], [4.09, 3.16, 2.05], [1.35, 3.7, 2.38], [1.05, 2.33, 4.94], [6.22, 2.68, 8.45]], "P": [[6.94, 1.36, 3.18], [1.29, 7.67, 7.93], [0.72, 4.29, 10.09], [0.56, 4.95, 2.21], [6.56, 6.0, 4.93], [4.75, 3.68, 0.78], [10.48, 2.71, 5.85], [6.57, 1.21, 8.53], [9.37, 8.28, 0.8], [3.75, 5.82, 4.34], [4.9, 1.96, 5.23]]}}, "density": {"method": "The volume that VASP's r²SCAN+rVV10 gave after the learned potential's quench.", "known_error": "It was 4% from the measured density (root mean square) in 45 oxide glasses and dense films.", "g_per_cm3": 2.86}, "thermal_conductivity": {"method": "Calculated by the harmonic theory of Allen and Feldman, in r²SCAN+rVV10 without spin, by our plane-wave PAW DFT code. That relaxed the cell's atoms again at its volume, to 0.003 eV/Å, and found its force constants by perturbation theory, at 500 eV and Γ. They were interpolated to 4×4×4 wavevectors, with the long-ranged forces of the Born charges. A mode's diffusivity sums its couplings to the others by the heat flux, and we gave that sum's delta function a Gaussian's standard deviation of 1.5 meV, which is four spacings of the lower half of the modes. The modes have Bose–Einstein statistics, and the structure is frozen at every temperature. Anharmonicity, the long free paths of sound waves, any electrons' heat and a film's interfaces are left out.", "known_error": "It usually reads low, and it failed its check on films. For about 55 bulk oxide glasses at room temperature, it gave a median 0.8 of the measured value, and 0.65 to 1.1 for eight in ten. About a quarter of those were measured as diffusivities, which we multiplied by our own heat capacities. For 19 oxide and nitride films the median was 0.8 too, but that range was 0.5 to 1.6, and it predicted the changes between one laboratory's films no better than assuming none. In–Zn and In–Ga–Zn oxides read 0.45 to 0.75, and no oxide of Hf or Zr could be checked. Other temperatures are nearly unchecked, and the cold values can be much lower still, as Si₃N₄'s was at 100 K.", "at_300_k_w_per_m_k": 1.06, "along_x_y_and_z_at_300_k_w_per_m_k": [1.1, 1.03, 1.06], "by_temperature_w_per_m_k": {"100 K": 0.469, "150 K": 0.692, "200 K": 0.856, "250 K": 0.976, "300 K": 1.06, "400 K": 1.18, "500 K": 1.25, "600 K": 1.29}}, "dielectric_response": {"method": "Perturbation theory in r²SCAN+rVV10 by our DFT code, on a shifted 2×2×2 mesh, with the ions' part from the harmonic modes at Γ. One soft mode can dominate that part in a cell.", "known_error": "These weren't themselves checked against measurements. In 356 oxide cells both constants were a median 2% above those of a method in VASP, whose static constant erred by about 25% against measured oxides. That one was 1.6 to 1.8 times too high for five of nine films with much La or Zr, and only 0.4 to 0.6 of the four highest measured constants, those of Nb₂O₅, SrTa₂O₆, LaLuO₃ and a bismuth borate.", "electronic_dielectric_constant": 2.54, "static_dielectric_constant": 6.37, "mean_born_charges_e": {"Al": 2.82, "O": -1.68, "P": 3.52}}, "run_times": ["r²SCAN+rVV10 relaxation, perturbation theory with a field and Allen–Feldman sums in our DFT code (101 atoms): 335 s on 16 vCPUs (AMD EPYC)."]}